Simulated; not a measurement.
{"formula": "CaPd4ZnSb2", "space_group": "R-3m", "property": "orbital make-up of the electronic states", "method": {"name": "r²SCAN, with Löwdin's projections of the states", "program": "our DFT code", "known_error": "In our tests on 61 crystals, our DFT code and VASP agreed within 0.05 eV on a centre and 1 point on a share nine times in ten, but another choice of orbitals often changes a share by 10 to 60% of itself, and typically moves a centre by 0.1 eV, or by 0.3 for an early metal's d and 0.7 for a metal's p."}, "notes": ["Our DFT code projects the states on free atoms' orbitals, made orthogonal by Löwdin's method, and our own script averages over energy, so counts and shares are approximate.", "A shell's centre is the mean energy of the middle 80% of its filled states, over all its element's atoms, and its marks are the means around their 10% and 90% points. Its count includes its share of the bonds, so a formally empty shell has one too.", "In our tests against measurement (in arXiv:1505.05245 and arXiv:2007.11150), r²SCAN put the d states of Zn and Cd 1.6 to 3.2 eV too high.", "Energies are from the Fermi level, and states are counted down to −12 eV, or −17 for Zn 3d, Sb 5s and Sb 5p. A shell may have gaps between its marks, so its centre is a mean and needn't be a level. Weight in a distant band can pull a mark far out, and the centre too.", "Densities of states are of both spins, and are converged to about 5%, except beside narrow peaks and in dips. Those at the Fermi level are averaged over about 0.1 eV, so beside a steep edge they take in its tail.", "The rest of the states lies in shells that aren't named, such as most elements' outer s, or in no orbital, as between the atoms. Most metals' empty p shells aren't projected on, so their neighbours' counts and shares take in part of that weight.", "The empty d shell of Ca is projected on for the shares, and not for the counts.", "The d shell of Ca is wide enough to take in part of the neighbours' states, so its weight at the Fermi level can be too high.", "These states are calculated without spin–orbit coupling, which would split Sb 5p."], "structure": {"cell": {"a": 4.489, "c": 26.357}, "sites": [["Ca", "3a", 0, 0, 0], ["Pd", "6c", 0, 0, 0.1417], ["Pd", "6c", 0, 0, 0.4061], ["Zn", "3b", 0, 0, 0.5], ["Sb", "6c", 0, 0, 0.2482]], "relaxed_in": "r²SCAN", "starting_structure": "a calculated one from the Alexandria database"}, "values": {"filled_shells": {"Pd 4d": {"electrons_per_atom": 9.5, "centre_eV": -3.13, "lower_mark_eV": -4.9, "upper_mark_eV": -1.6}, "Zn 3d": {"electrons_per_atom": 10.0, "centre_eV": -7.46, "lower_mark_eV": -7.6, "upper_mark_eV": -6.8}, "Sb 5s": {"electrons_per_atom": 1.6, "centre_eV": -9.99, "lower_mark_eV": -10.9, "upper_mark_eV": -3.7}, "Sb 5p": {"electrons_per_atom": 3.8, "centre_eV": -3.53, "lower_mark_eV": -5.9, "upper_mark_eV": -0.5}}, "states_at_the_fermi_level_per_eV_per_atom": 0.43, "mean_states_per_eV_per_atom_in_ranges_from_the_fermi_level": {"−1.5 to 0 eV": 0.52, "−0.3 to 0 eV": 0.49, "0 to 0.3 eV": 0.35, "0 to 1.5 eV": 0.27}, "shares_at_the_fermi_level_percent": {"Sb 5p": 41, "Pd 4d": 37, "Ca 3d": 8, "Sb 5s": 3, "the rest": 11}, "states_at_the_fermi_level_per_eV_per_atom_of_its_element": {"Ca 3d": 0.29, "Pd 4d": 0.32, "Zn 3d": 0.008, "Sb 5s": 0.049, "Sb 5p": 0.7}}, "ground_state": {"method": "r²SCAN", "program": "our DFT code", "energy_above_hull_meV_per_atom": 106, "magnetic_order": "none"}, "notes_on_the_results": {"notes": ["Within 1.5 eV of the Fermi level the density of states, per eV and atom and averaged over about 0.1 eV, is highest (0.75) at −1.15 eV. It stays above half of that from −1.33 to +0.08 eV. Within 1.5 eV of the Fermi level it is lowest (0.23) at +1.35 eV."]}, "run_times": {"this_property": ["Our DFT code, r²SCAN single point with density of states, 2 runs (8 atoms, 9×9×9 k-mesh, 17×17×17 k-mesh for the density of states): 27 to 34 s each on 16 vCPUs (AMD EPYC).", "Of these, the runs added for the analysis of the shells (methods run: r²SCAN) used 9.1 vCPU-minutes.", "Of these, the runs added for the analysis of the Fermi level (methods run: r²SCAN) used 7.2 vCPU-minutes.", "A calculation may also rest on runs that weren't added for it."]}}